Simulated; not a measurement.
{"what": "The passage of one Ca atom through monolayer h-BN with a single N vacancy.", "series": ["Metals through monolayer h-BN with a single N vacancy (the metal changes)", "Ca through openings in monolayer h-BN (the opening changes)"], "method": "Plane-wave PAW DFT in our DFT code, with a smooth cutoff about 510 eV, Gaussian smearing of 0.01 eV, a dipole correction and a search for lower electronic states at each minimum and top. Structures, and every value that names no other method, are from r²SCAN+rVV10 on Γ alone, at its own lattice constant. The values of HSE06+rVV10, rev-vdW-DF2, RPBE are single points at those structures, and not their own minima or saddles. HSE06's rVV10 has our DFT code's own fitted damping. RPBE has no dispersion. The periodic cell is neutral, with one guest, and the sheet free-standing, with no substrate, metal film or field. Energies are static, with no zero-point or thermal terms, and with collinear spin and no spin–orbit coupling.", "search": "The learned potential PET-MAD-S 1.6 proposed the structures: it dropped the atom on up to ten spots of each face (or of one, where they're alike) and put it at 16 random places in the sheet, all within 2.3 Å of the defect's middle, and relaxed 15 ways through, of which 2 had their minima relaxed in DFT. The minima and tops given here were then relaxed in r²SCAN+rVV10, with every atom free and the cell fixed, the tops by a climbing elastic band. The atom was also dropped into the widest channel in r²SCAN+rVV10 itself. The path is the lowest over all those hops, which may be joined through copies by symmetry. Hops that looked far lower than the highest weren't climbed. No path was tried on which the atom stays behind in place of one of the sheet's, so a lower route may exist.", "lab_check": "The barriers are unchecked, as we found no measured one for a metal's passage through a known opening. Against related measurements, mostly on supported sheets or bulk crystals, r²SCAN+rVV10 missed two of our marks. Taking a top under the free atom's energy plus 0.3 eV as passable, it gave 4 of 5 reported outcomes (3 of them inferred with DFT's help), but not the only one that was blocked, Au at bilayer silica. For K on graphene it gave a binding 46% (0.46 eV) stronger, and a height just over 7% lower, than those on graphite, against marks of 25% and 7%. It met our marks on 6 bond lengths in graphene's holes (1.2% off on average; 4 are EXAFS fits of N-doped carbon powders) and on adatoms' sites and magnetism (5 of 6 right, but not Co's site).", "known_errors": "The search can miss a lower path or minimum. A second one, with other random starts and twice the effort, moved 5 of 58 random cases' barriers by over 0.1 eV: one down by 0.4 eV (53%), and four up by 8 to 14%. Another learned potential led DFT to a barrier over 0.1 eV lower in 2 of 27 (by 4 to 5%), and to such a deeper minimum in 1 of 28 (by 7% of its binding). Cells about twice as large moved 10 barriers by 0.05 eV on average (1.5% of their mean, but 45% of the smallest), and their binding energies by up to 7%, though the cases that depend most on the k-mesh weren't among them. In 4 cases VASP, on the same structures, differed by up to 0.02 eV in the barrier (at most 8%) and up to 0.13 eV in the binding energy (29% of that one).", "definitions": "A minimum counts if the guest has pulled none of the sheet's atoms from its place and lies within 3.1 Å of the defect's axis, or else only where no other was found. A landing is the lowest such one that an atom dropped from that side relaxed into, which can lie within the sheet, or at which the proposed paths stopped at over 0.5 Å from the middle on that side, if the way from there has the same top. A barrier is the path's top over that landing, so it leaves out the energy to get away again afterwards. The binding energy is the free atom's and the empty sheet's, less that of the deepest minimum that counts, which needn't lie on the path. A height is over the sheet's middle plane, as that lies about the atom. The solid metal is fcc Ca.", "empty_sheet": {"cell": "B36N35", "unstrained_lattice_constant_A": 2.499, "faces_are_alike": false, "widest_straight_channel_radius_to_the_nuclei_A": 1.39, "buckling_A": 0.49, "cell_moment_muB": {"r²SCAN+rVV10": 1.0, "HSE06+rVV10": 1.0, "rev-vdW-DF2": 1.0, "RPBE": 1.0}, "highest_filled_and_lowest_empty_level_from_the_upper_vacuum_eV": {"r²SCAN+rVV10": [-3.67, -2.22], "HSE06+rVV10": [-3.92, -2.13]}, "about": "This is the lowest form that was found from starts near the plain cut. One whose atoms have hopped to other sites could be lower.", "largest_move_as_the_opening_relaxed_A": 0.35}, "free_atom_moment_muB": {"r²SCAN+rVV10": 0.0, "HSE06+rVV10": 0.0, "rev-vdW-DF2": 0.0, "RPBE": 0.0}, "energies": {"barrier_from_above_eV": {"r²SCAN+rVV10": 3.52, "HSE06+rVV10": 3.75, "rev-vdW-DF2": 3.66, "RPBE": 3.58}, "barrier_from_below_eV": {"r²SCAN+rVV10": 3.52, "HSE06+rVV10": 3.75, "rev-vdW-DF2": 3.66, "RPBE": 3.58}, "binding_energy_eV": {"r²SCAN+rVV10": 1.45, "HSE06+rVV10": 1.23, "rev-vdW-DF2": 1.38, "RPBE": 0.98}, "top_over_the_free_atom_eV": {"r²SCAN+rVV10": 2.07, "HSE06+rVV10": 2.52, "rev-vdW-DF2": 2.28, "RPBE": 2.6}, "deepest_minimum_over_the_solid_metal_eV": {"r²SCAN+rVV10": 0.79}, "top_over_the_solid_metal_eV": {"r²SCAN+rVV10": 4.3}, "deepest_minimum_over_an_adatom_on_the_perfect_sheet_eV": {"r²SCAN+rVV10": -1.26, "HSE06+rVV10": -1.01, "rev-vdW-DF2": -1.17, "RPBE": -1.08}, "top_over_an_adatom_on_the_perfect_sheet_eV": {"r²SCAN+rVV10": 2.26, "HSE06+rVV10": 2.74, "rev-vdW-DF2": 2.48, "RPBE": 2.5}}, "agreement": {"barrier_from_above": "The 4 functionals span 0.23 eV (7% of r²SCAN+rVV10's value), and agree on the sign.", "binding_energy": "The 4 functionals span 0.47 eV (32% of r²SCAN+rVV10's value), and agree on the sign.", "top_over_the_free_atom": "The 4 functionals span 0.53 eV (26% of r²SCAN+rVV10's value), and agree on the sign."}, "rates": {"about": "log₁₀ of the passages a second of an atom at the upper landing, by Arrhenius's law with an assumed, and not calculated, attempt frequency of 10¹³ per second. It leaves out getting away on the far side, and the atom's leaving by easier ways.", "at_100_C": {"r²SCAN+rVV10": -34.5, "HSE06+rVV10": -37.6, "rev-vdW-DF2": -36.4, "RPBE": -35.4, "spread_in_decades": 3.1}, "at_400_C": {"r²SCAN+rVV10": -13.4, "HSE06+rVV10": -15.1, "rev-vdW-DF2": -14.4, "RPBE": -13.8, "spread_in_decades": 1.7}}, "landing_from_above": {"height_A": 2.29, "nearest_neighbours_A": {"B": [2.57], "N": [2.62]}, "guest_hirshfeld_moment_muB": 0.78, "guest_bader_charge_e": 0.87, "largest_move_of_a_sheet_atom_A": 0.49, "cell_moment_muB": {"r²SCAN+rVV10": 1.0, "HSE06+rVV10": 1.0, "rev-vdW-DF2": 1.0, "RPBE": 1.0}, "highest_filled_and_lowest_empty_level_from_the_upper_vacuum_eV": {"r²SCAN+rVV10": [-3.38, -2.36], "HSE06+rVV10": [-3.55, -2.39]}}, "landing_from_below": {"height_A": -2.29, "nearest_neighbours_A": {"B": [2.57], "N": [2.62]}, "guest_hirshfeld_moment_muB": 0.78, "guest_bader_charge_e": 0.87, "largest_move_of_a_sheet_atom_A": 0.22, "cell_moment_muB": {"r²SCAN+rVV10": 1.0, "HSE06+rVV10": 1.0, "rev-vdW-DF2": 1.0, "RPBE": 1.0}, "highest_filled_and_lowest_empty_level_from_the_upper_vacuum_eV": {"r²SCAN+rVV10": [-3.53, -2.51], "HSE06+rVV10": [-3.69, -2.53]}}, "top_of_the_path": {"height_A": 0.1, "nearest_neighbours_A": {"N": [2.08, 2.44, 2.55], "B": [2.44, 2.46, 2.46, 2.66, 2.75, 2.8]}, "guest_hirshfeld_moment_muB": 0.1, "guest_bader_charge_e": 1.45, "sheet_bonds_opened": ["B–N from 1.46 to 4.24 Å", "B–N from 1.44 to 2.68 Å"], "sheet_bonds_made": ["B–B from 2.55 to 1.63 Å"], "largest_move_of_a_sheet_atom_A": 3.16, "cell_moment_muB": {"r²SCAN+rVV10": 1.0, "HSE06+rVV10": 1.0, "rev-vdW-DF2": 1.0, "RPBE": 1.0}, "highest_filled_and_lowest_empty_level_from_the_upper_vacuum_eV": {"r²SCAN+rVV10": [-3.72, -2.57], "HSE06+rVV10": [-4.06, -2.4]}, "energy_of_bending_the_sheet_alone_eV": 7.23}, "path": {"about": "From above to below, in r²SCAN+rVV10. Energies count from the landing from above, and the images' include the smearing's entropy.", "steps": [{"minimum_eV": 0.0, "height_A": 2.29, "nearest_neighbours_A": {"B": [2.57], "N": [2.62]}}, {"hop": "not climbed, as it looked far lower than the highest"}, {"minimum_eV": 0.08, "height_A": 2.34, "nearest_neighbours_A": {"N": [2.65, 2.67], "B": [2.69, 2.71, 2.73]}}, {"hop": "climbed", "top_eV": 3.52, "images_height_A": [2.34, 2.28, 2.23, 2.05, 1.67, 1.79, 0.1, -1.63, -1.59], "images_eV": [0.08, 0.0, 0.31, 2.3, 2.83, 2.47, 3.52, 2.46, 2.3], "images_cell_moment_muB": [1.0, 1.0, 1.0, 1.0, 1.0, 1.0, 1.0, 1.0, 1.0], "its_dips_relaxed": [{"minimum_eV": 0.0, "height_A": 2.3, "nearest_neighbours_A": {"B": [2.58], "N": [2.63]}}, {"minimum_eV": 2.46, "height_A": 1.77, "nearest_neighbours_A": {"N": [2.15, 2.65], "B": [2.54, 2.74]}}]}, {"minimum_eV": 2.3, "height_A": -1.59, "nearest_neighbours_A": {"N": [2.17, 2.54], "B": [2.44, 2.67, 2.8]}}, {"hop": "not climbed, as it looked far lower than the highest"}, {"minimum_eV": 0.08, "height_A": -2.34, "nearest_neighbours_A": {"N": [2.65, 2.66], "B": [2.68, 2.72, 2.72]}}, {"hop": "not climbed, as it looked far lower than the highest"}, {"minimum_eV": 0.0, "height_A": -2.29, "nearest_neighbours_A": {"B": [2.57], "N": [2.62]}}], "crosses_this_far_from_the_axis_A": 1.5, "higher_paths_tops_eV": [4.14]}, "structures": {"about": "Cartesian positions in Å, from r²SCAN+rVV10, of the guest and of 24 of the sheet's atoms about its way.", "cell": [[14.996, 0.0, 0.0], [-7.498, 12.987, 0.0], [0.0, 0.0, 14.0]], "empty": ["B -1.09 0.70 0.12", "B -2.47 2.87 -0.01", "N -1.21 2.15 -0.03", "B 1.24 -3.60 -0.13", "B 0.00 -1.43 -0.35", "N 1.23 -2.14 -0.17", "B 1.09 0.70 0.12", "N 2.39 0.00 0.14", "B 0.00 2.91 -0.05", "N 1.21 2.15 -0.03", "N 0.00 4.34 -0.08", "B 2.47 -1.44 0.01", "N 3.73 -2.16 0.04", "B 3.68 0.71 0.12", "N 4.96 0.00 0.12", "B 2.47 2.87 -0.01", "N 3.72 2.15 0.07", "N 2.49 4.32 -0.05", "B 4.98 -1.44 0.09", "B -3.68 0.71 0.12", "N -2.39 0.00 0.14", "B -1.24 -3.60 -0.13", "B -2.47 -1.44 0.00", "N -1.23 -2.14 -0.17"], "landing_from_above": ["Ca 0.47 -1.49 2.25", "B -1.16 0.53 -0.32", "B -2.45 2.81 -0.25", "N -1.18 2.04 -0.29", "B 1.22 -3.51 -0.20", "B -0.10 -1.10 -0.22", "N 1.19 -2.02 -0.22", "B 1.22 0.64 0.52", "N 2.49 -0.01 0.23", "B 0.01 2.81 -0.01", "N 1.22 2.10 0.30", "N 0.00 4.28 -0.04", "B 2.50 -1.41 -0.08", "N 3.74 -2.15 -0.14", "B 3.75 0.72 0.19", "N 5.00 0.00 0.08", "B 2.48 2.85 0.25", "N 3.75 2.16 0.26", "N 2.49 4.30 0.17", "B 5.00 -1.44 -0.03", "B -3.73 0.71 -0.06", "N -2.49 -0.03 -0.04", "B -1.24 -3.54 0.12", "B -2.53 -1.44 0.15", "N -1.23 -2.07 0.22"], "landing_from_below": ["Ca 1.54 0.34 -2.25", "B -1.04 0.74 0.32", "B -2.48 2.88 0.06", "N -1.22 2.17 0.04", "B 1.25 -3.61 -0.19", "B 0.05 -1.38 -0.52", "N 1.26 -2.15 -0.23", "B 0.91 0.64 0.22", "N 2.35 -0.02 0.22", "B -0.02 2.91 -0.15", "N 1.18 2.10 -0.22", "N 0.00 4.35 -0.20", "B 2.47 -1.46 0.08", "N 3.73 -2.17 0.14", "B 3.65 0.70 0.20", "N 4.94 0.00 0.24", "B 2.44 2.84 -0.12", "N 3.70 2.14 0.06", "N 2.48 4.30 -0.18", "B 4.98 -1.45 0.21", "B -3.66 0.72 0.25", "N -2.36 0.01 0.29", "B -1.23 -3.57 -0.25", "B -2.43 -1.41 0.01", "N -1.20 -2.11 -0.30"], "top_of_the_path": ["Ca 1.43 0.42 -0.43", "B -1.28 0.60 0.07", "B -2.48 2.84 0.16", "N -1.20 2.07 0.17", "B 1.18 -3.58 -0.09", "B -0.18 -1.42 -0.14", "N 1.12 -2.11 -0.37", "B 2.76 -0.65 -2.20", "N 3.19 0.60 -2.11", "B 0.05 2.89 0.32", "N 1.30 2.29 0.48", "N -0.03 4.34 0.22", "B 2.43 -1.73 -1.01", "N 3.71 -2.20 -0.47", "B 3.97 0.98 -0.97", "N 5.01 0.05 -0.48", "B 2.49 2.95 0.13", "N 3.74 2.23 -0.23", "N 2.49 4.39 0.16", "B 4.95 -1.41 -0.38", "B -3.79 0.72 0.17", "N -2.55 -0.03 0.14", "B -1.31 -3.62 0.15", "B -2.59 -1.46 0.16", "N -1.34 -2.18 0.10"]}, "run_times": ["relaxation with r²SCAN+rVV10 in our DFT code (2 atoms): 4 s on 8 vCPUs (AMD EPYC).", "starting structures, relaxed by the learned potential PET-MAD-S 1.6 (71 atoms): 65 s on 4 vCPUs (AMD EPYC).", "r²SCAN+rVV10 relaxations in our DFT code, with searches for lower electronic states, 29 runs (71 to 72 atoms): 63 to 246 s each on 16 vCPUs (AMD EPYC, Intel Xeon).", "a search for resting places and paths, by the learned potential PET-MAD-S 1.6 (72 atoms): 816 s on 8 vCPUs (Intel Xeon).", "r²SCAN+rVV10 climbing elastic band in our DFT code, with a search for lower electronic states at its top, 2 runs (72 atoms): 650 to 890 s each on 16 vCPUs (AMD EPYC).", "single points in our DFT code, with searches for lower electronic states, by r²SCAN+rVV10, rev-vdW-DF2, RPBE, 5 runs (1 to 72 atoms): 54 to 110 s each on 16 vCPUs (AMD EPYC).", "HSE06+rVV10 single point in our DFT code, started from r²SCAN+rVV10's, with searches for lower electronic states, 5 runs (1 to 72 atoms): 17 to 27 s each on one H200.", "single points in our DFT code, with searches for lower electronic states, by r²SCAN+rVV10 (71 atoms): 35 s on 16 vCPUs (AMD EPYC).", "r²SCAN+rVV10 relaxation of the solid metal in our DFT code (1 atoms): 44 s on 8 vCPUs (AMD EPYC)."]}